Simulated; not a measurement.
{"formula": "ZnSnP2", "space_group": "P-4m2", "property": "surface energy and band edges", "of": {"face": "(1 1 0)", "terminations": ["ZnSn, with 2 P at 1.42 Å beneath it as cut", "2 P, with ZnSn at 1.41 Å beneath it as cut"]}, "method": {"name": "r²SCAN on a slab", "program": "dft"}, "notes": ["The cut breaks 6.3 Sn–P (2.52 Å) and 6.3 Zn–P (2.38 Å) bonds per nm², for the two new faces together.", "The slab's two sides differ, so its energy and stress are their means, and any pair of numbers is in the order of the terminations.", "The slab is bare and stoichiometric. A learned potential (PET-OMat) chose its cut.", "The values leave out spin–orbit coupling."], "caution": "Some of these results are doubtful; see the notes after them.", "structure": {"cell": {"a": 4.004, "c": 5.634}, "sites": [["Zn", "1a", 0, 0, 0], ["Sn", "1c", 0.5, 0.5, 0.5], ["P", "2g", 0, 0.5, 0.2269]], "relaxed_in": "r²SCAN", "starting_structure": "a calculated one from the Alexandria database", "slab": {"atoms": 32, "thickness_A": 22.6, "surface_cell": {"a": 5.63, "b": 5.66, "gamma": 90.0}}}, "values": {"mean_surface_energy_J_per_m2": null, "ionisation_energy_eV": null, "electron_affinity_eV": null}, "ground_state": {"method": "r²SCAN", "program": "dft", "energy_above_hull_meV_per_atom": 0, "magnetic_order": "none"}, "notes_on_the_results": {"notes": ["As cut, the slab has an electric field inside, from a polar cut or from charge that passes between its sides, and it wasn't relaxed. Another termination of this face needn't have one. Such a field tilts a slab's levels, and makes its energy depend on its thickness. So its figures are unreliable, and none is given as a value.", "The remaining notes are on the crystal's structure and ground state.", "At its size, the gap in r²SCAN is typically 20 to 40% too narrow, by our tests, and can be under half the real one."], "on_the_method": {"known_error": "None applies, since it gives no value."}}, "run_times": {"this_property": ["The learned potential PET-OMat, first guess at the structure, which DFT may not use (4 atoms): 8 s on 4 vCPUs (Intel Xeon).", "The learned potential PET-OMat, screening and relaxations of candidate slabs, 4 runs (at most 128 atoms): from 31 s (1 face) to 3.4 min (12 faces) on 16 vCPUs (AMD EPYC), summing to 5.4 min.", "r²SCAN relaxation in a fixed cell, 9 runs (cell with vacuum): from 13 s (16 atoms, 24 k-points, 6 steps) to 48 s (64 atoms, 8 k-points, 4 steps) on 16 vCPUs (AMD EPYC), summing to 4.2 min.", "r²SCAN single point, 15 runs: from 7 s (8 atoms, 150 k-points) to 39 s (4 atoms, 2,240 k-points) on 4 vCPUs (AMD EPYC), summing to 5.5 min.", "r²SCAN single point, 12 runs (cell with vacuum): from 14 s (24 atoms, 35 k-points) to 86 s (32 atoms, 100 k-points) on 16 vCPUs (AMD EPYC), summing to 7.0 min.", "r²SCAN single point with band energies, 3 runs (cell with vacuum): from 26 s (32 atoms, 25 k-points, bands at 17 k-points) to 78 s (48 atoms, 20 k-points, bands at 29 k-points) on 16 vCPUs (AMD EPYC), summing to 3.0 min.", "r²SCAN single point with band energies (4 atoms, 245 k-points, bands at 1 k-point): 6 s on 4 vCPUs (AMD EPYC).", "HSE06 single point with band energies (4 atoms, 245 k-points, bands at 2 k-points): 12 s on 16 vCPUs (AMD EPYC).", "HSE06 single point, 4 runs (cell with vacuum): from 24 s (24 atoms, 9 k-points) to 2.1 min (48 atoms, 6 k-points) on 16 vCPUs (AMD EPYC), summing to 4.2 min.", "Together these used 6.8 vCPU-hours.", "These runs were for 6 cuts of its faces together."]}}